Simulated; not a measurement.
{"formula": "BaSi7P10", "space_group": "P1", "property": "piezoelectric response", "method": {"name": "r²SCAN, from the Berry phases and stresses of strained cells, the Born charges and the vibrations at Γ, at 0 K", "program": "dft", "known_error": "In our tests of r²SCAN on three crystals like wurtzite, d₃₃ was 2 to 20% from the measured one, and a soft crystal's coefficients, or those whose electrons' and atoms' parts largely cancel, can be much further off."}, "notes": ["The coefficients are the independent ones of one domain, in Voigt's notation, with x along a and y in the plane of a and b. e is for a held strain, and d for a free crystal."], "structure": {"cell": {"a": 6.218, "b": 8.157, "c": 8.203, "alpha": 106.8, "beta": 98.75, "gamma": 105.32}, "sites": [["Ba", "1a", -0.002, 0.0011, 0.0004], ["Si", "1a", 0.0407, 0.825, 0.4482], ["Si", "1a", 0.2354, 0.586, 0.0878], ["Si", "1a", 0.4145, 0.2986, 0.7394], ["Si", "1a", 0.4861, 0.6427, 0.5236], ["Si", "1a", 0.5692, 0.0114, 0.3634], ["Si", "1a", 0.6651, 0.3833, 0.1722], ["Si", "1a", 0.9463, 0.4645, 0.6196], ["P", "1a", 0.1008, 0.3566, 0.8182], ["P", "1a", 0.2087, 0.7265, 0.6459], ["P", "1a", 0.2784, 0.092, 0.4575], ["P", "1a", 0.3527, 0.4327, 0.2535], ["P", "1a", 0.4493, 0.8453, 0.0837], ["P", "1a", 0.5436, 0.1678, 0.9136], ["P", "1a", 0.6659, 0.554, 0.7262], ["P", "1a", 0.7554, 0.9069, 0.5576], ["P", "1a", 0.8352, 0.255, 0.3486], ["P", "1a", 0.9178, 0.6393, 0.1659]], "relaxed_in": "r²SCAN", "starting_structure": "a calculated one from the Open Quantum Materials Database"}, "values": {"largest_longitudinal_e_C_per_m2": 0.32, "largest_longitudinal_d_pC_per_N": 3.4, "largest_shear_d_pC_per_N": 6.1, "size_of_hydrostatic_d_pC_per_N": 0.9, "largest_longitudinal_g_mV_m_per_N": 28.3, "largest_thickness_coupling_k2_percent": 0.7, "largest_shear_thickness_coupling_k2_percent": 1.2, "largest_clamped_film_e31f_C_per_m2": 0.28, "largest_harvesting_figure_GPa": 0.7, "e_C_per_m2": {"e11": 0.1, "e12": 0.1, "e13": -0.11, "e14": -0.04, "e15": 0.14, "e16": -0.01, "e21": 0.02, "e22": 0.11, "e23": -0.06, "e24": 0.03, "e25": -0.04, "e26": 0.13, "e31": 0.05, "e32": 0.08, "e33": -0.27, "e34": -0.12, "e35": -0.06, "e36": -0.09}, "d_pC_per_N": {"d11": 1.1, "d12": 0.8, "d13": -1.8, "d14": 0.1, "d15": 5.2, "d16": 0.1, "d21": 0.1, "d22": 0.9, "d23": -0.6, "d24": 0.5, "d25": -0.5, "d26": 2.4, "d31": 0.1, "d32": 1.7, "d33": -2.6, "d34": -2.2, "d35": -2.2, "d36": -2.8}}, "ground_state": {"method": "r²SCAN", "program": "dft", "energy_above_hull_meV_per_atom": 0, "magnetic_order": "none"}, "notes_on_the_results": {"notes": ["Elastic constants, with the atoms free and no field: C₁₁ = 140, C₁₂ = 30.8, C₁₃ = 20.7, C₂₂ = 116, C₂₃ = 31.3, C₃₃ = 117, C₄₄ = 45.3, C₅₅ = 31.5 and C₆₆ = 46.4 GPa, among others.", "The longitudinal e is largest in size along (x, y, z) = (0.16, 0.23, 0.96), at −0.32 C/m². Of that, +0.33 comes from the electrons with the atoms held, and −0.65 from the atoms' shifts.", "A plate's most nearly longitudinal thickness vibration has a coupling k² of up to 0.7%, with the plate's normal along (x, y, z) = (0.16, 0.23, 0.96). Along it, the static permittivity with the cell held is 13.4, and the stiffness against stretching is 122 GPa. A shear thickness vibration's k² is up to 1.2%, with the normal along (x, y, z) = (0.46, −0.27, 0.85). Its motion is along (x, y, z) = (−0.41, 0.72, 0.55), with an e of 0.27 C/m² in size and a stiffness at zero field of 48.5 GPa. The static permittivity along that normal is 13.8.", "In a film that its substrate holds in the plane, the transverse coefficient e₃₁,f, which is the charge on its faces for a stretch in the plane, is up to 0.28 C/m² in size, with the film's normal along (x, y, z) = (0.96, 0.07, 0.28). With that normal, e₃₁,f is −0.28 C/m² for a stretch along (x, y, z) = (−0.29, 0.14, 0.95), against +0.10 for one across that. Of the −0.28, +0.28 comes from the electrons with the atoms held, and −0.56 from the atoms' shifts. The harvesting figure e₃₁,f²/ε is up to 0.7 GPa, with the normal along (x, y, z) = (0.96, 0.06, 0.28), where the film's relative permittivity is 13.6.", "In size, the largest longitudinal d is 3.4 pC/N, along (x, y, z) = (0.20, 0.20, 0.96). The largest voltage coefficient g of a plate with electrodes on its faces, which is d over the free crystal's permittivity, both along its normal, is 28.3 mV m/N, along (x, y, z) = (0.20, 0.20, 0.96). The largest shear coefficient of any cut is 6.1 pC/N in size, with the field along (x, y, z) = (−0.97, −0.11, 0.21), and the shear in a plane that contains the field. The hydrostatic coefficient, which is the polarisation that an equal pressure on all sides gives, is 0.9 pC/N in size.", "The remaining notes are on the crystal's structure and ground state.", "At its size, the gap in r²SCAN is typically 20 to 40% too narrow, by our tests, and can be under half the real one."]}, "run_times": {"this_property": ["r²SCAN DFPT Γ-point phonons, permittivity and Born charges with their ground state (18 atoms, 80 k-points, further k-points of its own for the field's response): 3.5 min on 16 vCPUs (AMD EPYC).", "r²SCAN single point with Berry-phase polarisation, 13 runs (18 atoms, 96 k-points): 39 to 51 s each on 16 vCPUs (AMD EPYC), summing to 9.6 min.", "Together these used 3.5 vCPU-hours."]}}